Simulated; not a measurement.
{"formula": "BaNi2P2", "space_group": "I4/mmm", "property": "core-level shift in X-ray photoemission", "of": {"line": "Ba 3d", "reference": "barium, in space group 229"}, "method": {"name": "r²SCAN without spin–orbit coupling, with a core electron lifted to the Fermi level on one atom in a supercell of 45 atoms, and the valence electrons relaxed (ΔSCF). Our own script subtracts the reference crystal's result", "program": "VASP 6.6.1", "known_error": "In our tests on 43 lines of metals it missed the measured shifts by 0.3 eV on average, and Pd's and Pt's in intermetallics were about 0.6 too high."}, "notes": ["A positive shift is a higher binding energy than the reference's. The initial-state part is from the level's depth in the ground state, and the screening part is positive where the hole is screened less well than in the reference. Satellites, vibrations and surfaces are left out.", "The level's depth is from the crystal's own cell, and the screening part from two runs of the supercell with the same settings, with the hole and without. There the hole's atom is a species of its own, and the others may have softer PAW files.", "The reference was calculated at its measured structure."], "values": {"binding_energy_from_the_fermi_level_eV": 779.77, "binding_energy_shift_eV": -0.73, "initial_state_part_eV": -1.2, "screening_part_eV": 0.47, "counted_from": "the Fermi level", "reference_counted_from": "the Fermi level"}, "structure": {"cell": {"a": 3.906, "c": 12.024}, "sites": [["Ba", "2a", 0, 0, 0], ["Ni", "4d", 0, 0.5, 0.25], ["P", "4e", 0, 0, 0.3398]], "relaxed_in": "r²SCAN", "starting_structure": "a calculated one from the Materials Project"}, "ground_state": {"method": "r²SCAN", "program": "our DFT code", "energy_above_hull_meV_per_atom": 0, "magnetic_order": "none"}, "run_times": {"this_property": ["VASP, r²SCAN ground state with its core levels, 2 runs: 29 s (1 atom, 15×15×15 k-mesh) and 87 s (5 atoms, 972 k-points) on 16 vCPUs (Intel Xeon).", "VASP, r²SCAN ΔSCF core-level binding energy from a ground state and a core-hole run, 2 runs (3×3×3 k-mesh): 5.8 min (27 atoms) and 9.1 min (45 atoms) on 16 vCPUs (AMD EPYC).", "Together these used 4.5 vCPU-hours.", "Its runs, timed or not, include those on its reference."]}}